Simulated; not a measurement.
{"material": "Pm-3m Sc₃InN(100) on Pm-3m BaNbO₃(100)", "family": "joints between two conductors", "design": {"substrate": "BaNbO3", "film": "Sc3InN", "fit": 1}, "method": "One abrupt interface between two stoichiometric slabs in vacuum, at 0 K, with the film strained to the substrate. Indices are on the axes of each space group's standard setting. Each crystal was relaxed beforehand in r²SCAN+rVV10 in VASP. The learned potential PET-MAD ranked its faces and endings, and with D3 chose the arrangement, and but for magnetic metals and some other magnets set the film's thinning and inner displacements and each slab's far face, which DFT holds as they are. r²SCAN+rVV10 in our DFT code (PAW, 480 eV, dipole correction) relaxed up to 6 Å on each side of the interface, and the same atoms of each slab alone, for up to three pairs of endings. The values are those of the pair with the highest work of separation less the cost of its two cuts, which is the potential's less what the bare slabs gain in DFT.", "check_against_measurements": {"summary": "The works were compared with published values for 30 pairs. The 6 pairs of solid elements, whose values rest on estimated surface energies, were 0.27 J/m² off (root mean square), but the 24 of a metal on a carbide, nitride or boride, mostly measured as liquid drops and then raised by 28% (the median by which the solid metals' calculated surface energies exceed their liquids' measured surface tensions), were 1.3 J/m² too high on average, and their differences hardly beat predicting none (1.15 against 1.26 J/m²). The work functions of 41 faces, nearly all of elements, were 0.31 eV off, and 0.11 eV too low on average. Works between other compounds, and the distance, are unchecked. About a fifth of the library was added after this comparison: most of its magnets, ordered alloys and semimetals, every crystal of over 24 atoms, and those with Pr, Nd or a noble gas.", "properties": {"work of separation": {"bar": "missed, with an error in a change of 1.18 J/m², against a bar of 0.45 and 1.44 for predicting no change", "least_change_taken_as_resolved": "1.45 J/m²"}, "contact potential": {"bar": "missed, with an error in a change of 0.41 eV, against a bar of 0.30 and 0.82 for predicting no change", "least_change_taken_as_resolved": "0.45 eV"}}}, "warnings": ["BaNbO₃ is taken to have no magnetic order, and so has no spin here, whether or not r²SCAN would give it a moment.", "Nothing tests how far the two crystals would react in time, or whether this interface could be grown. Other faces, endings or oxygen contents can give very different values."], "caution": "Some of these results are doubtful; see the notes after them.", "substrate": {"formula": "BaNbO3", "space_group": "Pm-3m", "lattice_lengths_A": [4.087, 4.087, 4.087], "face": "(100)", "cells_in_the_ending": 1, "outer_planes_before_relaxing": "NbO₂, BaO at 2.0 Å", "on_the_relaxed_bare_face": "each element's outermost atom lies at a depth of 0.0 Å for O, 0.1 Å for Nb and 1.9 Å for Ba", "bare_work_function_eV": 2.4}, "film": {"formula": "Sc3InN", "space_group": "Pm-3m", "lattice_lengths_A": [4.453, 4.453, 4.453], "face": "(100)", "cells_in_the_ending": 1, "outer_planes_before_relaxing": "Sc₂N, ScIn at 2.2 Å", "on_the_relaxed_bare_face": "each element's outermost atom lies at a depth of 0.0 Å for Sc, 0.1 Å for N and 2.2 Å for In", "note": "The lattice lengths are the unstrained crystal's, and the bare levels the strained film's.", "bare_work_function_eV": 3.41}, "fit": "4 cells of Sc₃InN(100) on 5 of BaNbO₃(100), with [001] along [012], in 83.5 Å² and 135 atoms; the film is strained by +2.6% and +2.6% in the plane and −1.5% along its normal", "values": {"work_of_separation_J_per_m2": 2.44, "shortest_distance_across_A": 2.14, "contact_potential_eV": 1.01}, "standard_errors": {}, "definitions": {"work_of_separation_J_per_m2": "The energy to part the interface into two relaxed slabs, with the film still strained.", "shortest_distance_across_A": "The shortest distance between an atom of the substrate and one of the film.", "contact_potential_eV": "The film's work function less the substrate's, on the bare faces that join."}, "search": ["the learned potential PET-MAD, with D3's dispersion, relaxed 32 placings of 4 pairs of endings, and has a work of separation of 2.53 J/m² for this one", "BaNbO₃ ends, before relaxing and in one cell of its face, in NbO₂, BaO at 2.0 Å", "Sc₃InN ends, before relaxing and in one cell of its face, in Sc₂N, ScIn at 2.2 Å"], "other_endings": ["in the same DFT with Sc₃InN ending in ScIn, Sc₂N at 2.2 Å, which ranks 0.86 J/m² behind: contact potential +1.16 eV and work of separation 1.58 J/m², with a bare work function of 3.56 eV for Sc₃InN and Sc–O nearest across (its joined cell's furthest atom, of In, moved 0.62 Å)"], "bonding": "shortest distance across 2.14 Å (Sc–O, the film's atom first); contacts within 1.17 times their covalent radii and 0.7 Å of both atoms' shortest: Sc–O 19.2 per nm² at 2.14–2.31 Å, N–Nb 4.8 per nm² at 2.18 Å, Sc–Nb 4.8 per nm² at 2.65 Å", "structure": {"cell_A": [[4.087, 8.174, 0.0], [-8.174, 4.087, 0.0], [0.0, 0.0, 38.4]], "symbols": "Ba O Nb O O Ba O Nb O O Ba O Nb O O Ba O Nb O O Ba O Nb O O Ba O Nb O O Ba O Nb O O Ba O Nb O O Ba O Nb O O Ba O Nb O O Ba O Nb O O Ba O Nb O O Ba O Nb O O Ba O Nb O O Ba O Nb O O Sc In Sc Sc N Sc In Sc Sc N Sc In Sc Sc N Sc In Sc Sc N Sc In Sc Sc N Sc In Sc Sc N Sc In Sc Sc N Sc In Sc Sc N Sc In Sc Sc N Sc In Sc Sc N Sc In Sc Sc N Sc In Sc Sc N", "substrate_atoms": 75, "positions_from_the_learned_potential_A": [[-4.08, 4.09, 7.65], [-2.05, 6.13, 7.57], [-2.04, 6.13, 9.58], [-4.09, 6.13, 9.58], [-2.04, 4.08, 9.58], [-4.09, 4.08, 11.67], [-2.04, 6.13, 11.63], [-2.04, 6.13, 13.7], [-4.08, 6.1, 13.65], [-2.01, 4.09, 13.65], [-4.04, 3.97, 15.63], [-2.05, 6.13, 15.72], [-2.05, 6.13, 17.87], [-4.07, 6.66, 17.81], [-2.57, 4.11, 17.81], [-4.08, 8.17, 7.65], [-2.05, 10.21, 7.57], [-2.04, 10.22, 9.58], [-4.09, 10.22, 9.58], [-2.04, 8.17, 9.58], [-4.09, 8.17, 11.67], [-2.04, 10.22, 11.63], [-2.09, 10.2, 13.71], [-4.12, 10.23, 13.67], [-2.07, 8.17, 13.65], [-4.2, 8.12, 15.63], [-2.21, 10.08, 15.74], [-2.68, 9.8, 17.92], [-4.61, 10.26, 17.84], [-1.53, 8.15, 17.81], [-8.17, 4.09, 7.65], [-6.13, 6.13, 7.57], [-6.13, 6.13, 9.58], [-0.0, 2.04, 9.58], [-6.13, 4.08, 9.58], [4.08, 8.17, 11.67], [-6.13, 6.13, 11.63], [-6.12, 6.09, 13.71], [0.03, 2.03, 13.67], [-6.15, 4.05, 13.67], [4.08, 8.17, 15.81], [-5.99, 5.97, 15.74], [-5.72, 5.5, 17.92], [0.51, 2.0, 17.84], [-6.19, 3.57, 17.84], [0.01, 4.09, 7.65], [2.04, 6.13, 7.57], [2.04, 6.13, 9.58], [-0.0, 6.13, 9.58], [-6.13, 8.17, 9.58], [-0.0, 4.08, 11.67], [2.04, 6.13, 11.63], [2.03, 6.17, 13.71], [-0.01, 6.16, 13.65], [-6.13, 8.17, 13.71], [0.12, 4.13, 15.63], [1.9, 6.3, 15.74], [1.62, 6.76, 17.92], [-0.03, 5.6, 17.81], [2.04, 4.09, 19.46], [0.01, 8.17, 7.65], [-2.05, 2.04, 7.57], [-2.04, 2.04, 9.58], [-0.0, 10.22, 9.58], [2.04, 8.17, 9.58], [-0.0, 8.17, 11.67], [-2.04, 2.04, 11.63], [-2.0, 2.06, 13.71], [0.0, 10.22, 13.71], [2.06, 8.21, 13.67], [-0.05, 8.29, 15.63], [-1.88, 2.18, 15.74], [-1.42, 2.46, 17.92], [-0.01, 10.22, 19.45], [2.08, 8.69, 17.84], [-1.03, 3.06, 30.83], [-0.01, 10.22, 30.73], [-3.07, 4.09, 28.71], [2.03, 9.19, 28.71], [-1.03, 3.06, 28.71], [-1.03, 3.07, 26.53], [-0.01, 10.22, 26.49], [-3.07, 4.09, 24.35], [2.03, 9.2, 24.35], [-1.03, 3.07, 24.35], [-1.05, 3.08, 22.14], [-0.01, 10.22, 22.33], [-3.09, 4.03, 19.87], [1.81, 9.19, 19.97], [-1.11, 3.02, 19.97], [1.01, 7.15, 30.83], [-2.06, 6.13, 30.73], [-1.03, 8.18, 28.71], [-0.01, 5.11, 28.71], [1.01, 7.15, 28.71], [1.01, 7.15, 26.53], [-2.05, 6.13, 26.49], [-1.03, 8.18, 24.35], [-0.01, 5.11, 24.35], [1.01, 7.15, 24.35], [1.0, 7.13, 22.14], [-2.05, 6.13, 22.11], [-1.01, 8.22, 19.87], [0.04, 5.1, 19.88], [1.06, 7.07, 19.97], [-5.12, 5.11, 30.83], [4.08, 8.18, 30.73], [1.02, 2.04, 28.71], [-2.05, 11.24, 28.71], [-5.12, 5.11, 28.71], [-5.12, 5.11, 26.53], [4.08, 8.18, 26.49], [1.01, 2.05, 24.35], [-2.05, 11.24, 24.35], [-5.12, 5.11, 24.35], [-5.1, 5.14, 22.14], [-0.01, 0.01, 22.06], [1.0, 2.27, 19.97], [-5.92, 3.08, 19.97], [-5.16, 5.19, 19.98], [-3.08, 9.19, 30.83], [2.03, 4.09, 30.73], [3.06, 6.13, 28.71], [-4.1, 7.15, 28.71], [-3.08, 9.19, 28.71], [-3.07, 9.2, 26.53], [2.04, 4.09, 26.49], [3.06, 6.13, 24.35], [-4.1, 7.15, 24.35], [-3.07, 9.2, 24.35], [-3.05, 9.19, 22.14], [2.03, 4.09, 22.33], [-5.1, 10.0, 19.97], [-4.15, 7.18, 19.88], [-2.99, 9.24, 19.98]], "relaxed_positions_A": [[-4.08, 4.09, 7.65], [-2.05, 6.13, 7.57], [-2.04, 6.13, 9.58], [-4.09, 6.13, 9.58], [-2.04, 4.08, 9.58], [-4.09, 4.08, 11.67], [-2.04, 6.13, 11.63], [-2.04, 6.13, 13.69], [-4.08, 6.1, 13.64], [-2.02, 4.09, 13.64], [-4.04, 4.0, 15.61], [-2.05, 6.13, 15.68], [-2.05, 6.13, 17.88], [-4.07, 6.68, 17.82], [-2.59, 4.1, 17.82], [-4.08, 8.17, 7.65], [-2.05, 10.21, 7.57], [-2.04, 10.22, 9.58], [-4.09, 10.22, 9.58], [-2.04, 8.17, 9.58], [-4.09, 8.17, 11.67], [-2.04, 10.22, 11.63], [-2.08, 10.21, 13.7], [-4.12, 10.23, 13.68], [-2.07, 8.17, 13.64], [-4.18, 8.12, 15.61], [-2.19, 10.08, 15.75], [-2.68, 9.78, 17.92], [-4.61, 10.29, 17.88], [-1.5, 8.16, 17.82], [-8.17, 4.09, 7.65], [-6.13, 6.13, 7.57], [-6.13, 6.13, 9.58], [-0.0, 2.04, 9.58], [-6.13, 4.08, 9.58], [4.08, 8.17, 11.67], [-6.13, 6.13, 11.63], [-6.12, 6.09, 13.7], [0.03, 2.03, 13.68], [-6.15, 4.05, 13.68], [4.08, 8.17, 15.8], [-6.0, 5.99, 15.75], [-5.7, 5.49, 17.92], [0.51, 1.97, 17.88], [-6.21, 3.57, 17.88], [0.01, 4.09, 7.65], [2.04, 6.13, 7.57], [2.04, 6.13, 9.58], [-0.0, 6.13, 9.58], [-6.13, 8.17, 9.58], [-0.0, 4.08, 11.67], [2.04, 6.13, 11.63], [2.03, 6.16, 13.7], [-0.01, 6.15, 13.64], [-6.13, 8.17, 13.71], [0.09, 4.14, 15.61], [1.91, 6.27, 15.75], [1.61, 6.77, 17.92], [-0.02, 5.58, 17.82], [2.04, 4.09, 19.47], [0.01, 8.17, 7.65], [-2.05, 2.04, 7.57], [-2.04, 2.04, 9.58], [-0.0, 10.22, 9.58], [2.04, 8.17, 9.58], [-0.0, 8.17, 11.67], [-2.04, 2.04, 11.63], [-2.01, 2.05, 13.7], [-0.0, 10.22, 13.71], [2.05, 8.2, 13.68], [-0.06, 8.26, 15.61], [-1.9, 2.18, 15.75], [-1.41, 2.48, 17.92], [-0.0, 10.22, 19.47], [2.11, 8.69, 17.88], [-1.03, 3.06, 30.87], [-0.01, 10.22, 30.77], [-3.07, 4.09, 28.75], [2.04, 9.19, 28.74], [-1.03, 3.06, 28.75], [-1.02, 3.07, 26.57], [-0.0, 10.22, 26.53], [-3.07, 4.09, 24.39], [2.04, 9.2, 24.39], [-1.03, 3.07, 24.39], [-1.04, 3.08, 22.17], [-0.0, 10.22, 22.39], [-3.06, 4.06, 19.91], [1.81, 9.2, 19.96], [-1.09, 3.07, 20.0], [1.02, 7.15, 30.87], [-2.05, 6.13, 30.77], [-1.02, 8.17, 28.75], [-0.01, 5.11, 28.74], [1.02, 7.15, 28.75], [1.02, 7.15, 26.57], [-2.05, 6.13, 26.53], [-1.03, 8.18, 24.39], [-0.01, 5.11, 24.39], [1.02, 7.15, 24.39], [1.0, 7.13, 22.17], [-2.05, 6.13, 22.21], [-1.04, 8.2, 19.91], [0.02, 5.12, 19.91], [1.01, 7.08, 20.0], [-5.11, 5.11, 30.87], [4.08, 8.18, 30.77], [1.02, 2.04, 28.75], [-2.05, 11.24, 28.74], [-5.11, 5.11, 28.75], [-5.11, 5.11, 26.57], [4.08, 8.18, 26.53], [1.02, 2.05, 24.39], [-2.05, 11.24, 24.39], [-5.11, 5.11, 24.39], [-5.09, 5.13, 22.17], [-0.0, 0.0, 22.11], [1.02, 2.27, 19.96], [-5.9, 3.07, 19.96], [-5.11, 5.18, 20.0], [-3.07, 9.19, 30.87], [2.04, 4.09, 30.77], [3.06, 6.13, 28.75], [-4.09, 7.15, 28.74], [-3.07, 9.19, 28.75], [-3.07, 9.2, 26.57], [2.04, 4.09, 26.53], [3.06, 6.13, 24.39], [-4.09, 7.15, 24.39], [-3.07, 9.2, 24.39], [-3.05, 9.18, 22.17], [2.04, 4.09, 22.39], [-5.11, 9.99, 19.96], [-4.12, 7.14, 19.91], [-3.0, 9.19, 20.0]], "largest_force_eV_per_A": 0.037}, "notes_on_the_results": {"warnings": ["The joined cell has rearranged, moving an atom of O in BaNbO₃ by 1.7 Å, and another search could end elsewhere.", "The crystals have begun to react or mix, and the values include that. These atoms have lost at least half of their shortest bonds to their own crystal, and are bonded to the other: 2 O of BaNbO₃ (from Nb to Sc)."]}, "run_times": ["structure search with the learned potential PET-MAD and D3 (135 atoms): 277 s on 16 vCPUs (AMD EPYC).", "r²SCAN+rVV10 relaxation of a slab in our DFT code, 4 runs (75 to 135 atoms): 243 to 3,956 s each on 16 vCPUs (Intel Xeon).", "r²SCAN+rVV10 single point of a slab in our DFT code, 3 runs (75 to 135 atoms): 354 to 2,231 s each on 16 vCPUs (Intel Xeon).", "r²SCAN+rVV10 relaxation of a slab in our DFT code, 2 runs (60 atoms): 51 to 63 s each on 16 vCPUs (Intel Xeon).", "r²SCAN+rVV10 single point of a slab in our DFT code, 2 runs (60 atoms): 58 to 70 s each on 16 vCPUs (Intel Xeon)."]}